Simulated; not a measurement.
{"formula": "CaMnGe", "space_group": "P4/nmm", "property": "relaxed structure and formation energy", "method": {"name": "r²SCAN", "program": "dft", "known_error": "On alloys and other crystals with few anions or none in our tests, it missed measured formation enthalpies by 0.05 eV per atom and volumes by 1.5% on average. Its competing phases and elements may have used one too. Put on one zero, their energies agreed within 0.13 meV per atom in nine of ten, but about one magnetic run in fifty ended in another state."}, "notes": ["The hull is built from a list of measured and predicted phases of these elements, in the same method. Most of those were relaxed by a learned potential and then loosely by DFT, which in a few left the potential's cell as it was.", "In our tests the cohesive energies of 22 transition metals missed by 0.4 eV per atom on average, and a compound carries its elements' errors in proportion.", "The formation energy is relative to fcc Ca, antiferromagnetic δ-Mn (lower in r²SCAN than its usual form) and diamond Ge.", "Our list of phases has no other structure of this formula, so none was compared.", "Its gap is called direct or indirect in the zone of the magnetic cell, which is twice as large as the crystal's primitive cell and folds its bands.", "r²SCAN can choose the wrong magnetic order, or give one to a crystal that really has none."], "caution": "Some of these results are doubtful; see the notes after them.", "values": {"formation_energy_eV_per_atom": -0.621, "energy_above_hull_meV_per_atom": 0, "cohesive_energy_eV_per_atom": 3.68, "band_gap_eV": 0.25, "gap_is_direct": false, "least_direct_gap_eV": 0.28, "density_g_per_cm3": 4.34, "volume_Å3_per_atom": 21.36, "magnetic_order": "antiferromagnetic", "kind_of_order_is_decided_in_this_method": true, "net_moment_μB_per_formula_unit": 0.0, "dimensions_of_bonding": 3, "is_polar": false, "nearest_neighbours_Å": {"Mn–Ge": 2.63, "Ca–Ge": 3.11}, "neighbours": {"Ca": "5 Ge (4 at 3.11 and 1 at 3.20 Å), 4 Mn at 3.18 Å and 4 Ca at 3.83 Å", "Mn": "4 Ge at 2.63 Å, 4 Mn at 3.00 Å and 4 Ca at 3.18 Å", "Ge": "4 Mn at 2.63 Å and 5 Ca (4 at 3.11 and 1 at 3.20 Å)"}, "lowest_mixture_of_other_formulas": [{"formula": "CaMn2Ge2", "space_group": "I4/mmm", "share_of_atoms": 0.556, "formation_energy_eV_per_atom": -0.516, "structure_is_from": "the Materials Project"}, {"formula": "Ca2Ge", "space_group": "Pnma", "share_of_atoms": 0.333, "formation_energy_eV_per_atom": -0.723, "structure_is_from": "the Materials Project"}, {"formula": "Mn", "share_of_atoms": 0.111}], "energy_above_that_mixture_meV_per_atom": -93}, "measured": ["Measured at an unlisted temperature: a = 4.230 Å and c = 7.270 Å (Zeitschrift für Kristallographie 171, 23, 1985; COD 9008361). The relaxed volume is 1.5% smaller. In the measured cell, the relaxed fractional coordinates put every atom within 0.04 Å of its measured place.", "The measured magnetic order is antiferromagnetic, by neutron diffraction (Welter et al., Solid State Communications, 1996).", "The measured ordered moment of its Mn atoms is 3.34 μB, by neutron diffraction, where another study found 3.8 μB (quoted by Klosek et al., arXiv:cond-mat/0411436, 2004).", "The measured Néel temperature is about 420 K, by neutron diffraction (Welter et al., Solid State Communications, 1996).", "The measured direction of the moments is tilted 30° from c, by neutron diffraction (Welter et al., Solid State Communications, 1996).", "A real order can be non-collinear, or repeat over a longer distance than any of the few arrangements that are calculated.", "An ordered moment that is measured by neutrons includes the orbital part, and in an antiferromagnet is lowered by zero-point fluctuations of the spins, while a calculated one is the spin within a sphere.", "Measured: volume 21.53 Å³/atom (diffraction)."], "structure": {"origin_choice": 2, "cell": {"a": 4.24, "c": 7.129}, "sites": [["Ca", "2c", 0.25, 0.25, 0.3333], ["Mn", "2a", 0.75, 0.25, 0], ["Ge", "2c", 0.25, 0.25, 0.782]], "relaxed_in": "r²SCAN", "before_relaxation": {"source": "a measured one from the Crystallography Open Database", "space_group": "P4/nmm", "origin_choice": 2, "cell": {"a": 4.23, "c": 7.27}, "sites": [["Ca", "2c", 0.25, 0.25, 0.3384], ["Mn", "2a", 0.75, 0.25, 0], ["Ge", "2c", 0.25, 0.25, 0.7803]]}}, "notes_on_the_results": {"notes": ["DFT reaches this structure both by itself and after a learned potential has taken the relaxation's first steps. No distortion of lower symmetry was looked for, except any that an order of spins or orbitals brings, so the crystal may be unstable against one.", "The relaxed crystal is itself among the listed phases, one from the Materials Project, and the Materials Project or the COD lists a sample in its space group.", "Calculated moments can open a gap as narrow as this crystal's in one that is really a metal, as r²SCAN's do in TaSe₂, though a real gap may also be wider."]}, "run_times": {"relaxation_and_ground_state": ["r²SCAN single point, 14 runs (spin-polarised): from 6 s (6 atoms, 72 k-points) to 23 s (6 atoms, 640 k-points) on 4 vCPUs, summing to 3.5 min.", "r²SCAN single point, 2 runs (12 atoms, spin-polarised, light settings): 7 s (250 k-points) and 12 s (200 k-points) on 16 vCPUs.", "r²SCAN relaxation, 6 runs (spin-polarised): from 12 s (6 atoms, 128 k-points, 5 steps) to 42 s (12 atoms, 64 k-points, 6 steps) on 4 vCPUs, summing to 2.4 min.", "r²SCAN single point with band energies, 3 runs (12 atoms, 324 k-points, spin-polarised): from 25 s (bands at 12 k-points) to 29 s (bands at 78 k-points) on 4 vCPUs, summing to 79 s.", "Together these used 34 vCPU-minutes."]}}